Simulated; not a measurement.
{"formula": "Pd8Au2P", "space_group": "Immm", "property": "orbital make-up of the electronic states", "method": {"name": "r²SCAN, with Löwdin's projections of the states", "program": "our DFT code", "known_error": "In our tests on 61 crystals, our DFT code and VASP agreed within 0.05 eV on a centre and 1 point on a share nine times in ten, but another choice of orbitals often changes a share by 10 to 60% of itself, and typically moves a centre by 0.1 eV, or by 0.3 for an early metal's d and 0.7 for a metal's p."}, "notes": ["Our DFT code projects the states on free atoms' orbitals, made orthogonal by Löwdin's method, and our own script averages over energy, so counts and shares are approximate.", "A shell's centre is the mean energy of the middle 80% of its filled states, over all its element's atoms, and its marks are the means around their 10% and 90% points. Its count includes its share of the bonds, so a formally empty shell has one too.", "Energies are from the Fermi level, and states are counted down to −12 eV, or −17 for P 3p. A shell may have gaps between its marks, so its centre is a mean and needn't be a level. Weight in a distant band can pull a mark far out, and the centre too.", "Densities of states are of both spins, and are converged to about 5%, except beside narrow peaks and in dips. Those at the Fermi level are averaged over about 0.1 eV, so beside a steep edge they take in its tail.", "The rest of the states lies in shells that aren't named, such as most elements' outer s, or in no orbital, as between the atoms. Most metals' empty p shells aren't projected on, so their neighbours' counts and shares take in part of that weight.", "These states are calculated without spin–orbit coupling, which would split Au 5d."], "values": {"filled_shells": {"Pd 4d": {"electrons_per_atom": 9.3, "centre_eV": -2.5, "lower_mark_eV": -5.0, "upper_mark_eV": -0.7}, "Au 5d": {"electrons_per_atom": 9.7, "centre_eV": -4.0, "lower_mark_eV": -5.3, "upper_mark_eV": -1.3}, "P 3p": {"electrons_per_atom": 3.2, "centre_eV": -5.7, "lower_mark_eV": -6.7, "upper_mark_eV": -2.0}}, "states_at_the_fermi_level_per_eV_per_atom": 0.39, "mean_states_per_eV_per_atom_in_ranges_from_the_fermi_level": {"−1.5 to 0 eV": 1.55, "−0.3 to 0 eV": 0.54, "0 to 0.3 eV": 0.36, "0 to 1.5 eV": 0.37}, "shares_at_the_fermi_level_percent": {"Pd 4d": 61, "P 3p": 8, "Au 5d": 8, "the rest": 22}, "states_at_the_fermi_level_per_eV_per_atom_of_its_element": {"Pd 4d": 0.32, "Au 5d": 0.17, "P 3p": 0.35}}, "structure": {"cell": {"a": 4.578, "b": 5.654, "c": 13.239}, "sites": [["Pd", "4g", 0, 0.2449, 0], ["Pd", "4i", 0, 0, 0.187], ["Pd", "8l", 0, 0.245, 0.3718], ["Au", "4j", 0.5, 0, 0.3142], ["P", "2b", 0, 0.5, 0.5]], "relaxed_in": "r²SCAN", "starting_structure": "a calculated one from the Alexandria database"}, "ground_state": {"method": "r²SCAN", "program": "our DFT code", "energy_above_hull_meV_per_atom": 45, "magnetic_order": "none"}, "notes_on_the_results": {"notes": ["Within 1.5 eV of the Fermi level the density of states, per eV and atom and averaged over about 0.1 eV, is highest (2.22) at −0.65 eV. Within 1.5 eV of the Fermi level it is lowest (0.32) at the upper end of that range."]}, "run_times": {"this_property": ["Our DFT code, r²SCAN single point with density of states (11 atoms, 8×8×8 k-mesh, 15×15×15 k-mesh for the density of states): 70 s on 16 vCPUs (Intel Xeon)."]}}